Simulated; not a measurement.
{"formula": "Ba2Sr2In2N", "space_group": "I4_1/amd", "property": "relaxed structure and formation energy", "method": {"name": "r²SCAN", "program": "dft", "known_error": "On alloys and other crystals with few anions or none in our tests, it missed measured formation enthalpies by 0.05 eV per atom and volumes by 1.5% on average. Its competing phases and elements may have used any of our builds. Put on one zero, their energies agreed within 0.13 meV per atom in nine of ten, but about one magnetic run in fifty ended in another state."}, "notes": ["A learned potential took the relaxation's first steps, and DFT finished it. No distortion of lower symmetry was looked for, except any that an order of spins or orbitals brings, so the crystal may be unstable against one.", "The hull is built from a list of measured and predicted phases of these elements, in the same method. Most of those were relaxed by a learned potential and then loosely by DFT, which in a few left the potential's cell as it was.", "The states at the Fermi level are averaged over about 0.1 eV.", "The formation energy is relative to bcc Ba, fcc Sr (ferromagnetic in r²SCAN, unlike the real metal; the moments lower that metal by about 8 meV per Sr atom), tetragonal In and N₂ molecules.", "Our list of phases has no other structure of this formula, so none was compared."], "caution": "Some of these results are doubtful; see the notes after them.", "values": {"formation_energy_eV_per_atom": -0.593, "energy_above_hull_meV_per_atom": 31, "cohesive_energy_eV_per_atom": 3.06, "band_gap_eV": 0.0, "states_at_fermi_level_per_eV_per_atom": 0.63, "unenhanced_sommerfeld_coefficient_mJ_per_K2_per_mol_of_atoms": 1.49, "density_g_per_cm3": 5.12, "volume_Å3_per_atom": 32.16, "magnetic_order": "ferromagnetic", "kind_of_order_is_decided_in_this_method": false, "net_moment_μB_per_formula_unit": 0.62, "dimensions_of_bonding": 3, "is_polar": false, "nearest_neighbours_Å": {"Ba–N": 2.62, "Sr–N": 2.67, "In–In": 3.51}, "neighbours": {"Ba": "1 N at 2.62 Å, 6 In (2 at 3.63 and 4 at 3.78 Å), 4 Sr (2 at 3.73 and 2 at 3.76 Å) and 2 Ba at 3.76 Å", "Sr": "2 N at 2.67 Å (179° apart), 4 Ba (2 at 3.73 and 2 at 3.76 Å), 4 Sr at 3.78 Å and 4 In (2 at 3.86 and 2 at 3.89 Å)", "In": "2 In at 3.51 Å, 6 Ba (2 at 3.63 and 4 at 3.78 Å) and 4 Sr (2 at 3.86 and 2 at 3.89 Å) [cuboctahedron]", "N": "2 Ba at 2.62 Å and 4 Sr at 2.67 Å [NBa₂Sr₄ octahedron]"}, "lowest_mixture_of_other_formulas": [{"formula": "Ba6In5N", "space_group": "R-3c", "share_of_atoms": 0.448, "formation_energy_eV_per_atom": -0.629, "structure_is_from": "the Materials Project"}, {"formula": "Sr4In2N", "space_group": "I4_1/amd", "share_of_atoms": 0.262, "formation_energy_eV_per_atom": -0.646, "structure_is_from": "the Materials Project"}, {"formula": "Sr2N", "space_group": "R-3m", "share_of_atoms": 0.204, "formation_energy_eV_per_atom": -0.683, "structure_is_from": "the Materials Project"}, {"formula": "Ba28In11", "space_group": "Imm2", "share_of_atoms": 0.086, "formation_energy_eV_per_atom": -0.395, "structure_is_by_analogy": true}], "energy_above_that_mixture_meV_per_atom": 31}, "structure": {"origin_choice": 2, "cell": {"a": 5.344, "c": 31.537}, "sites": [["Ba", "8e", 0, 0.25, 0.792], ["Sr", "8e", 0, 0.25, 0.1257], ["In", "8e", 0, 0.25, 0.286], ["N", "4a", 0, 0.75, 0.125]], "relaxed_in": "r²SCAN", "before_relaxation": {"source": "a calculated one, made by putting other elements into a structure from the Materials Project or the Crystallography Open Database and relaxing it with the learned potential PET-OMat", "space_group": "I4_1/amd", "origin_choice": 2, "cell": {"a": 5.359, "c": 32.22}, "sites": [["Ba", "8e", 0, 0.25, 0.7919], ["Sr", "8e", 0, 0.25, 0.125], ["In", "8e", 0, 0.25, 0.2864], ["N", "4a", 0, 0.75, 0.125]]}}, "notes_on_the_results": {"notes": ["The magnetic order is undecided, since a rougher run with opposed spins, which are slight within the atomic spheres, ended near or below parallel spins and wasn't followed up. DFT often gives a metal weak moments that the real one lacks, so this one's may not be real."]}, "run_times": {"relaxation_and_ground_state": ["The learned potential PET-MAD, first guess at the structure, which DFT may not use (14 atoms): 10 s on 4 vCPUs (AMD EPYC).", "r²SCAN single point, 7 runs (14 atoms): from 12 s (100 k-points, light settings) to 2.4 min (100 k-points, spin-polarised, light settings) on 4 vCPUs (AMD EPYC), summing to 4.7 min.", "r²SCAN single point, 5 runs (spin-polarised): from 13 s (14 atoms, 128 k-points, light settings) to 36 s (28 atoms, 64 k-points, light settings) on 16 vCPUs (AMD EPYC), summing to 1.9 min.", "r²SCAN relaxation (14 atoms, 100 k-points, spin-polarised, 6 steps): 27 s on 16 vCPUs (AMD EPYC).", "r²SCAN single point with band energies (14 atoms, 243 k-points, bands at 65 k-points, spin-polarised): 36 s on 16 vCPUs (AMD EPYC).", "Together these used 67 vCPU-minutes."]}}